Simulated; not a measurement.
{"formula": "Tm5Co4Si14", "space_group": "P2_1/c", "property": "orbital make-up of the electronic states", "method": {"name": "r²SCAN, with Löwdin's projections of the states", "program": "our DFT code", "known_error": "In our tests on 61 crystals, our DFT code and VASP agreed within 0.05 eV on a centre and 1 point on a share nine times in ten, but another choice of orbitals often changes a share by 10 to 60% of itself, and typically moves a centre by 0.1 eV, or by 0.3 for an early metal's d and 0.7 for a metal's p."}, "notes": ["Our DFT code projects the states on free atoms' orbitals, made orthogonal by Löwdin's method, and our own script averages over energy, so counts and shares are approximate.", "A shell's centre is the mean energy of the middle 80% of its filled states, over all its element's atoms, and its marks are the means around their 10% and 90% points. Its count includes its share of the bonds, so a formally empty shell has one too.", "Energies are from the Fermi level, and states are counted down to −12 eV, or −17 for Tm 5d and Si 3p. A shell may have gaps between its marks, so its centre is a mean and needn't be a level. Weight in a distant band can pull a mark far out, and the centre too.", "Densities of states are of both spins, and are converged to about 5%, except beside narrow peaks and in dips. Those at the Fermi level are averaged over about 0.1 eV, so beside a steep edge they take in its tail.", "The rest of the states lies in shells that aren't named, such as most elements' outer s, or in no orbital, as between the atoms. Most metals' empty p shells aren't projected on, so their neighbours' counts and shares take in part of that weight.", "The d shell of Tm is wide enough to take in part of the neighbours' states, so its weight in the filled states and at the Fermi level can be too high.", "The remaining notes are on the crystal's structure and ground state.", "Tm is calculated as trivalent, with its 4f electrons held in the core, so their moment and levels are left out. Its PAW file is pslibrary's, regenerated with an added f projector that was set by agreement with VASP.", "r²SCAN can give a metal moments that are too large, or that the real one lacks, and can choose the wrong order."], "caution": "The crystal's structure or ground state is in some doubt; see the notes after the results.", "structure": {"cell": {"a": 12.291, "b": 7.734, "c": 7.67, "beta": 98.74}, "sites": [["Tm", "2a", 0, 0, 0], ["Tm", "4e", 0.3639, 0.2477, 0.342], ["Tm", "4e", 0.3642, 0.7491, 0.3393], ["Co", "4e", 0.0003, 0.6277, 0.8714], ["Co", "4e", 0.2489, 0.5002, 0.5603], ["Si", "4e", 0, 0.1641, 0.3362], ["Si", "4e", 0.1771, 0.0059, 0.7686], ["Si", "4e", 0.1768, 0.2263, 0.5496], ["Si", "4e", 0.1774, 0.506, 0.8175], ["Si", "4e", 0.1769, 0.7261, 0.0375], ["Si", "4e", 0.4435, 0.0004, 0.6136], ["Si", "4e", 0.439, 0.0004, 0.108]], "relaxed_in": "r²SCAN", "starting_structure": "a measured one from the Crystallography Open Database"}, "values": {"filled_shells": {"Tm 5d": {"electrons_per_atom": 2.4, "centre_eV": -3.18, "lower_mark_eV": -8.4, "upper_mark_eV": -0.5}, "Co 3d": {"electrons_per_atom": 8.0, "centre_eV": -2.25, "lower_mark_eV": -4.1, "upper_mark_eV": -0.9}, "Si 3p": {"electrons_per_atom": 2.8, "centre_eV": -3.88, "lower_mark_eV": -8.6, "upper_mark_eV": -1.2}}, "states_at_the_fermi_level_per_eV_per_atom": 0.28, "mean_states_per_eV_per_atom_in_ranges_from_the_fermi_level": {"−1.5 to 0 eV": 0.51, "−0.3 to 0 eV": 0.35, "0 to 0.3 eV": 0.24, "0 to 1.5 eV": 0.27}, "shares_at_the_fermi_level_percent": {"Tm 5d": 32, "Co 3d": 30, "Si 3p": 30, "the rest": 8}, "states_at_the_fermi_level_per_eV_per_atom_of_its_element": {"Tm 5d": 0.42, "Co 3d": 0.49, "Si 3p": 0.14}}, "ground_state": {"method": "r²SCAN", "program": "our DFT code", "energy_above_hull_meV_per_atom": 0, "magnetic_order_without_4f_moments": "ferromagnetic", "kind_of_order_is_decided_in_this_method": false}, "notes_on_the_results": {"notes": ["Within 1.5 eV of the Fermi level the density of states, per eV and atom and averaged over about 0.1 eV, is highest (0.84) at the lower end of that range. Within 1.5 eV of the Fermi level it is lowest (0.22) at +0.15 eV.", "The remaining notes are on the crystal's structure and ground state.", "The magnetic order is undecided, since the lowest states are too close to rank with confidence."]}, "run_times": {"this_property": ["Our DFT code, r²SCAN single point with density of states (46 atoms, 75 k-points, 486-point k-mesh for the density of states, spin-polarised): 12 min on 16 vCPUs (AMD EPYC)."]}}